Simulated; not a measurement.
{"formula": "Cd3SeS2", "space_group": "Fdd2", "property": "Bader charges", "method": {"name": "r²SCAN+rVV10, with Bader's analysis of the density", "program": "our DFT code", "known_error": "In our tests on over 100 crystals, our DFT code's and VASP's mean charges of an element differed by 0.01 e in the median, and by about 0.3 e at most, in perchlorates, where our DFT code's match a calculation with all the electrons."}, "notes": ["A Bader charge is not an oxidation state: in a salt it's usually smaller, and in an alloy it also counts how the atoms share the space.", "Our own script averages the atoms' charges, and gives any maximum of the density on a bond between two like atoms of a non-metal or metalloid to those atoms.", "The remaining notes are on the crystal's structure and ground state.", "The gap in r²SCAN+rVV10 is typically 20 to 30% too narrow, by our tests."], "values": {"mean_charges_e": {"Cd": 0.89, "Se": -0.82, "S": -0.93}, "mean_basin_volumes_Å3": {"Cd": 21.0, "Se": 33.9, "S": 29.7}}, "structure": {"cell": {"a": 8.391, "b": 25.18, "c": 11.857}, "sites": [["Cd", "16b", 0.0003, 0.2462, 0], ["Cd", "16b", 0.007, 0.0815, 0.5045], ["Cd", "16b", 0.0073, 0.4174, 0.5066], ["Se", "16b", 0.0007, 0.3317, 0.1283], ["S", "8a", 0, 0, 0.1292], ["S", "8a", 0, 0, 0.6293], ["S", "16b", 0.0004, 0.1656, 0.1284]], "relaxed_in": "r²SCAN+rVV10", "starting_structure": "a calculated one from the Alexandria database"}, "ground_state": {"method": "r²SCAN+rVV10", "program": "our DFT code", "energy_above_hull_meV_per_atom": 5, "magnetic_order": "none"}, "run_times": {"this_property": ["Our DFT code, r²SCAN+rVV10 single point with Bader charges (24 atoms, 75 k-points): 47 s on 16 vCPUs (AMD EPYC)."]}}